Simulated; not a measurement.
{"formula": "ScZr2", "space_group": "Cmcm", "property": "Raman spectrum", "method": {"name": "harmonic modes at Γ, from force constants by perturbation theory in r²SCAN", "program": "The DFT code, with our own scripts for the modes and their symmetries", "known_error": "In our tests on 8 metals, half of 23 measured Raman lines were met within 2.1%, but three were 13 to 15% off."}, "notes": ["The lines' areas aren't calculated.", "The k-points can move a metal's low modes far: in our tests a denser mesh raised one by half in one metal, and made a large imaginary one real in another."], "caution": "Some of these results are doubtful; see the notes after them.", "structure": {"cell": {"a": 9.845, "b": 5.637, "c": 5.123}, "sites": [["Sc", "4c", 0, 0.1702, 0.25], ["Zr", "8g", 0.1685, 0.6657, 0.25]], "relaxed_in": "r²SCAN", "starting_structure": "a calculated one from the Open Quantum Materials Database"}, "values": {"lines_allowed_by_symmetry": 9, "strongest_line_cm-1": null, "strongest_line_percent_of_area": null, "strongest_line_efficiency_1e-9_per_cm_per_sr": null, "total_efficiency_1e-9_per_cm_per_sr": null, "lines": [{"frequency_cm-1": 100, "symmetry": "Ag", "kinetic_energy_and_motion": "Zr 93%"}, {"frequency_cm-1": 101, "symmetry": "B1g", "kinetic_energy_and_motion": "Zr 90%"}, {"frequency_cm-1": 127, "symmetry": "B3g", "kinetic_energy_and_motion": "Zr 95%"}, {"frequency_cm-1": 138, "symmetry": "B2g", "kinetic_energy_and_motion": "Zr 100%"}, {"frequency_cm-1": 140, "symmetry": "Ag", "kinetic_energy_and_motion": "Zr 83%, Sc 17%"}, {"frequency_cm-1": 144, "symmetry": "B1g", "kinetic_energy_and_motion": "Zr 79%, Sc 21%"}, {"frequency_cm-1": 186, "symmetry": "B3g", "kinetic_energy_and_motion": "Sc 95%"}, {"frequency_cm-1": 189, "symmetry": "B1g", "kinetic_energy_and_motion": "Sc 70%, Zr 30%"}, {"frequency_cm-1": 213, "symmetry": "Ag", "kinetic_energy_and_motion": "Sc 75%, Zr 25%"}], "optical_modes_by_where_symmetry_allows_them": {"Raman": "3Ag + 3B1g + B2g + 2B3g", "infrared": "B1u + 2B2u + 2B3u", "neither Raman nor infrared": "Au"}}, "ground_state": {"method": "r²SCAN", "program": "dft", "energy_above_hull_meV_per_atom": 8, "magnetic_order": "none"}, "notes_on_the_results": {"notes": ["In r²SCAN the crystal has no gap, so any laser would be in resonance.", "A separate calculation of its harmonic spectrum, by frozen waves, found no imaginary mode at its own wavevectors."]}, "run_times": {"this_property": ["r²SCAN DFPT Γ-point phonons with their ground state (6 atoms, 640 k-points): 4.6 min on 16 vCPUs (Intel Xeon)."]}}